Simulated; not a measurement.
{"formula": "CsNa2TeCl", "space_group": "Cmcm", "property": "relaxed structure and formation energy", "method": {"name": "r²SCAN+rVV10", "program": "dft"}, "notes": ["A learned potential took the relaxation's first steps, and DFT finished it. No distortion of lower symmetry was looked for, except any that an order of spins or orbitals brings, so the crystal may be unstable against one.", "The values with spin–orbit coupling rest on a further run, with no atom moved. All the others leave it out.", "The hull is built from a list of measured and predicted phases of these elements, in the same method. Most of those were relaxed by a learned potential and then loosely by DFT, which in a few left the potential's cell as it was.", "The formation energy is relative to bcc Cs, bcc Na, trigonal Te and Cl₂ molecules.", "Our list of phases has no other structure of this formula, so none was compared.", "The gap in r²SCAN+rVV10 is typically 20 to 30% too narrow, by our tests.", "With spin–orbit coupling a gap in r²SCAN+rVV10 is usually too narrow, so it needn't be nearer the real one than the gap without."], "structure": {"cell": {"a": 5.022, "b": 14.948, "c": 8.919}, "sites": [["Cs", "4c", 0, 0.4472, 0.25], ["Na", "8f", 0, 0.1743, 0.0593], ["Te", "4c", 0, 0.7251, 0.25], ["Cl", "4a", 0, 0, 0]], "relaxed_in": "r²SCAN+rVV10", "before_relaxation": {"source": "a calculated one from the Alexandria database", "space_group": "Cmcm", "cell": {"a": 5.004, "b": 15.351, "c": 9.215}, "sites": [["Cs", "4c", 0, 0.4493, 0.25], ["Na", "8f", 0, 0.1739, 0.0594], ["Te", "4c", 0, 0.7298, 0.25], ["Cl", "4a", 0, 0, 0]]}}, "values": {"formation_energy_eV_per_atom": -1.591, "energy_above_hull_meV_per_atom": 13, "cohesive_energy_eV_per_atom": 2.96, "band_gap_eV": 2.88, "gap_is_direct": false, "least_direct_gap_eV": 2.9, "density_g_per_cm3": 3.39, "volume_Å3_per_atom": 33.48, "magnetic_order": "none", "formation_energy_with_spin_orbit_eV_per_atom": -1.587, "band_gap_with_spin_orbit_eV": 2.71, "least_direct_gap_with_spin_orbit_eV": 2.71, "dimensions_of_bonding": 3, "is_polar": false, "nearest_neighbours_Å": {"Na–Cl": 2.66, "Na–Te": 3.13, "Cs–Cl": 3.45}, "neighbours": {"Cs": "4 Cl at 3.45 Å, 4 Na at 4.15 Å and 3 Te (1 at 4.15 and 2 at 4.16 Å)", "Na": "1 Cl at 2.66 Å and 3 Te (2 at 3.13 and 1 at 3.14 Å) [NaClTe₃ tetrahedron]", "Te": "6 Na (4 at 3.13 and 2 at 3.14 Å) and 3 Cs (1 at 4.15 and 2 at 4.16 Å)", "Cl": "2 Na at 2.66 Å (180° apart) and 4 Cs at 3.45 Å"}, "shortest_distances_of_other_pairs_Å": {"Na–Na": 3.4}, "lowest_mixture_of_other_formulas": [{"formula": "CsNaTe", "space_group": "P4/nmm", "share_of_atoms": 0.6, "formation_energy_eV_per_atom": -1.241, "structure_is_from": "the Materials Project"}, {"formula": "NaCl", "space_group": "Fm-3m", "share_of_atoms": 0.4, "formation_energy_eV_per_atom": -2.147, "structure_is_from": "the Materials Project"}], "energy_above_that_mixture_meV_per_atom": 13}, "notes_on_the_results": {"notes": ["Through its 3 Te and 1 Cl, Na shares edges with 3 Na, and corners with 10 Na (Na–Te/Cl–Na 107 to 180°). That count leaves out Cs.", "No moments survive from a start with parallel spins.", "The band gap is indirect, from the zone-boundary point k = (0, 1, 0) to Γ. The least direct gap lies at Γ. Here k is in the reciprocal axes of the conventional cell."], "on_the_method": {"known_error": "On compounds with a large volume per atom in our tests, it missed measured formation enthalpies by 0.06 eV per atom and volumes by 1.7% on average. Its competing phases and elements may have used any of our builds. Put on one zero, their energies agreed within 0.13 meV per atom in nine of ten, but about one magnetic run in fifty ended in another state."}}, "run_times": {"relaxation_and_ground_state": ["The learned potential PET-MAD, first guess at the structure, which DFT may not use (10 atoms): 13 s on 4 vCPUs (AMD EPYC).", "r²SCAN+rVV10 single point, 3 runs (10 atoms): from 14 s (24 k-points) to 26 s (120 k-points) on 4 vCPUs (Intel Xeon), summing to 59 s.", "r²SCAN+rVV10 relaxation (10 atoms, 45 k-points, 6 steps): 7 s on 16 vCPUs (AMD EPYC).", "r²SCAN+rVV10 single point with band energies (10 atoms, 45 k-points, bands at 49 k-points): 13 s on 16 vCPUs (Intel Xeon).", "r²SCAN+rVV10 single point with band energies (10 atoms, 45 k-points, bands at 8 k-points): 12 s on 4 vCPUs (Intel Xeon).", "r²SCAN+rVV10+SOC single point with band energies, 2 runs (10 atoms, 24 k-points): 12 s (with a search for the band edges over many further k-points) and 14 s (bands at 10 k-points) on 16 vCPUs (Intel Xeon).", "Together these used 18 vCPU-minutes."]}}